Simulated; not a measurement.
{"formula": "BaNi2Zn", "space_group": "R-3m", "property": "plasma frequency and Fermi velocity", "method": {"name": "r²SCAN", "program": "The DFT code and BoltzTraP2 26.3.1", "known_error": "In our tests on 28 metals, its plasma frequencies missed the measured ones by 13% in the median and were mostly too high, most of all in the magnets Fe and FeSn, at 1.7 and 2.6 times the measured."}, "notes": ["BoltzTraP2 interpolated the bands from 264 irreducible k-points. The sums over the Fermi surface are at 300 K, without spin–orbit coupling. The plasma frequency is Drude's, unscreened. All electrons are taken to have one mean free path λ, which isn't calculated. Correlations that make electrons heavier are left out."], "values": {"plasma_frequency_eV": 4.66, "rms_fermi_velocity_1e5_m_per_s": 5.22, "resistivity_times_mean_free_path_1e-16_ohm_m2": 12.3, "lowest_plasma_frequency_eV": 2.53, "highest_plasma_frequency_eV": 5.42, "resistivity_times_mean_free_path_along_best_axis_1e-16_ohm_m2": 9.26, "resistivity_times_mean_free_path_along_worst_axis_1e-16_ohm_m2": 36.8}, "structure": {"cell": {"a": 4.203, "c": 16.172}, "sites": [["Ba", "3a", 0, 0, 0], ["Ni", "6c", 0, 0, 0.1803], ["Zn", "3b", 0, 0, 0.5]], "relaxed_in": "r²SCAN", "starting_structure": "a calculated one from the Open Quantum Materials Database"}, "ground_state": {"method": "r²SCAN", "program": "dft", "energy_above_hull_meV_per_atom": 0, "magnetic_order": "none"}, "notes_on_the_results": {"notes": ["The plasma frequency is 5.42 eV in the ab plane and 2.53 along c, with a root mean square of 4.66. On their own k-mesh, these sums have 0.63 states per eV and atom at the Fermi level.", "The resistivity times λ is 9.26 × 10⁻¹⁶ Ω m² in the ab plane and 36.8 along c, with a harmonic mean of 12.3."]}, "run_times": {"this_property": ["r²SCAN single point with band energies, 3 runs (4 atoms, 675 k-points): from 10 s (bands at 133 k-points) to 22 s (bands at 320 k-points) on 4 vCPUs (AMD EPYC), summing to 52 s.", "BoltzTraP2, band interpolation and Boltzmann transport, 2 runs (4 atoms, 3 bands): 6 s (133 irreducible k-points) and 6 s (264 irreducible k-points) on 4 vCPUs (AMD EPYC).", "Together these used 4.3 vCPU-minutes."]}}